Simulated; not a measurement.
{"formula": "CaP4", "space_group": "P2_1/c", "property": "relaxed structure and formation energy", "method": {"name": "r²SCAN", "program": "dft", "known_error": "On compounds other than oxides and halides in our tests, it missed measured formation enthalpies by 0.06 eV per atom and volumes by 1.6% on average. Its competing phases and elements may have used any of our builds. Put on one zero, their energies agreed within 0.13 meV per atom in nine of ten, but about one magnetic run in fifty ended in another state."}, "notes": ["A learned potential took the relaxation's first steps, and DFT finished it. No distortion of lower symmetry was looked for, except any that an order of spins or orbitals brings, so the crystal may be unstable against one.", "The hull is built from a list of measured and predicted phases of these elements, in the same method. Most of those were relaxed by a learned potential and then loosely by DFT, which in a few left the potential's cell as it was.", "A label such as P1 counts that element's sites, in the structure's order.", "The formation energy is relative to fcc Ca and black P (measured enthalpies usually start from red P or else from white P, which lies higher).", "Our list of phases has no other structure of this formula, so none was compared."], "caution": "Some of these results are doubtful; see the notes after them.", "structure": {"cell": {"a": 5.722, "b": 5.239, "c": 7.814, "beta": 98.23}, "sites": [["Ca", "2a", 0, 0, 0], ["P", "4e", 0.2876, 0.2052, 0.7595], ["P", "4e", 0.4043, 0.5961, 0.1016]], "relaxed_in": "r²SCAN", "before_relaxation": {"source": "a calculated one from the Alexandria database", "space_group": "P2_1/c", "cell": {"a": 5.736, "b": 5.259, "c": 7.843, "beta": 97.94}, "sites": [["Ca", "2a", 0, 0, 0], ["P", "4e", 0.2868, 0.2081, 0.7593], ["P", "4e", 0.4038, 0.5956, 0.1021]]}}, "values": {"formation_energy_eV_per_atom": -0.597, "energy_above_hull_meV_per_atom": 12, "cohesive_energy_eV_per_atom": 3.72, "band_gap_eV": 0.59, "gap_is_direct": false, "least_direct_gap_eV": 1.17, "density_g_per_cm3": 2.35, "volume_Å3_per_atom": 23.18, "magnetic_order": "none", "dimensions_of_bonding": 3, "is_polar": false, "nearest_neighbours_Å": {"P–P": 2.17, "Ca–P": 2.87}, "neighbours": {"Ca": "6 P (2 at 2.87, 2 at 2.88 and 2 at 3.15 Å) [CaP₆ octahedron, angles 82 to 98°]", "P1": "2 P at 2.17 and 2.20 Å (110° apart) and 2 Ca at 2.87 and 2.88 Å", "P2": "3 P (1 at 2.17, 1 at 2.20 and 1 at 2.29 Å) and 1 Ca at 3.15 Å"}, "lowest_mixture_of_other_formulas": [{"formula": "CaP3", "space_group": "P-1", "share_of_atoms": 0.6, "formation_energy_eV_per_atom": -0.753, "structure_is_from": "the Materials Project"}, {"formula": "CaP7", "space_group": "P2_1/c", "share_of_atoms": 0.4, "formation_energy_eV_per_atom": -0.395, "structure_is_by_analogy": true}], "energy_above_that_mixture_meV_per_atom": 12}, "notes_on_the_results": {"notes": ["With a gap as narrow as this crystal's, r²SCAN can put the wrong valley lowest, as it does in Ge.", "Through its 6 P, Ca shares corners with 4 Ca (Ca–P–Ca 110°).", "The relaxed crystal is itself among the listed phases, one built by analogy with a form of MgP₄.", "No moments survive from a start with parallel spins.", "The band gap is indirect, from the zone-boundary point k = (0.5, 0, 0) to a point near k = (0.11, 0, −0.19). The least direct gap lies at the zone-boundary point k = (0.5, 0, 0). Here k is in the reciprocal axes of the conventional cell.", "At its size, the gap in r²SCAN is typically 20 to 40% too narrow, by our tests, and can be under half the real one."]}, "run_times": {"relaxation_and_ground_state": ["The learned potential PET-MAD, first guess at the structure, which DFT may not use (10 atoms): 10 s on 4 vCPUs (Intel Xeon).", "r²SCAN single point, 2 runs (10 atoms): 12 s (48 k-points, spin-polarised) and 16 s (168 k-points) on 4 vCPUs (AMD EPYC).", "r²SCAN relaxation (10 atoms, 80 k-points, 8 steps): 8 s on 16 vCPUs (AMD EPYC).", "r²SCAN single point with band energies (10 atoms, 96 k-points, bands at 175 k-points): 12 s on 16 vCPUs (AMD EPYC).", "r²SCAN single point with band energies, 2 runs (10 atoms, 96 k-points): 15 s (bands at 26 k-points) and 17 s (bands at 45 k-points) on 4 vCPUs (AMD EPYC).", "Together these used 10 vCPU-minutes."]}}